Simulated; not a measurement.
{"formula": "YAlTiO5", "space_group": "Pbam", "property": "Seebeck coefficient against doping and temperature", "of": {"carriers": "electrons"}, "method": {"name": "Boltzmann equation at a constant relaxation time, on HSE06's bands with spin–orbit coupling, as our own script fitted them to its levels and r²SCAN's", "program": "The DFT code and BoltzTraP2 26.3.1", "known_error": "In our only tests with gaps over 1 eV in r²SCAN, on three oxides and TiCoSb, whose gaps reach 2.2 eV, it fell short of all 14 measured coefficients, typically by a third. Our checks add no k-points between the lines that a note describes, so a value can occasionally be off by several times what they show, above all where many bands cross near an edge, as in a supercell."}, "notes": ["Each mass is that of one parabolic band with as many electrons and the same conductivity or Seebeck coefficient.", "The values without an axis are for grains of all orientations side by side.", "While one sign of carrier conducts, the coefficient depends on how the relaxation time changes with energy, and not on its length. The second set of values has scattering in proportion to the density of states, which in doped crystals missed measurements by more, nearly always falling short, and sometimes had the wrong sign.", "The highest power factor is sought among the dopings of 10¹⁷ to 10²¹ per cm³ that give the coefficient the carriers' own sign, and leave the Fermi level within 0.5 eV of the gap.", "Doping only moves the Fermi level in the static crystal's bands, which is crude at 10²¹ per cm³. Phonon drag and polarons are left out, and whether the crystal can be so doped or so heated isn't calculated.", "The remaining notes are on the crystal's structure and ground state.", "In a wide-gap oxide of Ti, V, Nb, Ta, Mo or W, the gap in r²SCAN is typically 0 to 15% below the measured edge of absorption, by our tests."], "structure": {"cell": {"a": 7.351, "b": 8.407, "c": 5.659}, "sites": [["Y", "4g", 0.1411, 0.3296, 0], ["Al", "4e", 0, 0, 0.243], ["Ti", "4h", 0.1236, 0.6464, 0.5], ["O", "4f", 0, 0.5, 0.2775], ["O", "4g", 0.1599, 0.0583, 0], ["O", "4h", 0.1496, 0.0723, 0.5], ["O", "8i", 0.1084, 0.7945, 0.2511]], "relaxed_in": "r²SCAN", "starting_structure": "a guess, made by putting other elements into another crystal's structure, and relaxing or resizing it with learned potentials"}, "values": {"net_doping_per_cm3": [1e+18, 1e+19, 1e+20, 1e+21], "seebeck_coefficient_microvolt_per_K": {"300 K": [-549, -352, -168, -53], "600 K": [-646, -448, -255, -94], "900 K": [-705, -507, -311, -132]}, "seebeck_coefficient_with_scattering_by_density_of_states_microvolt_per_K": {"300 K": [-494, -297, -116, -6], "600 K": [-580, -382, -190, -28], "900 K": [-638, -440, -244, -64]}, "seebeck_coefficient_by_axis_microvolt_per_K": {"a": {"300 K": [-543, -346, -163, -47], "600 K": [-639, -441, -249, -89], "900 K": [-703, -505, -310, -135]}, "b": {"300 K": [-546, -349, -166, -48], "600 K": [-639, -441, -248, -81], "900 K": [-694, -496, -300, -118]}, "c": {"300 K": [-552, -355, -171, -56], "600 K": [-652, -454, -261, -102], "900 K": [-711, -513, -317, -138]}}, "conductivity_over_relaxation_time_1e18_per_ohm_m_s": {"300 K": [0.018, 0.18, 1.7, 12], "600 K": [0.015, 0.15, 1.4, 10], "900 K": [0.011, 0.11, 1.0, 7.7]}, "conductivity_over_relaxation_time_by_axis_1e18_per_ohm_m_s": {"a": {"300 K": [0.0093, 0.092, 0.86, 5.6], "600 K": [0.0071, 0.071, 0.67, 4.7], "900 K": [0.005, 0.049, 0.48, 3.5]}, "b": {"300 K": [0.017, 0.17, 1.6, 11], "600 K": [0.014, 0.14, 1.3, 8.8], "900 K": [0.0093, 0.093, 0.9, 6.4]}, "c": {"300 K": [0.028, 0.28, 2.7, 20], "600 K": [0.024, 0.23, 2.3, 17], "900 K": [0.017, 0.17, 1.7, 13]}}, "fermi_level_above_the_conduction_band_bottom_eV": {"300 K": [-0.1, -0.04, 0.04, 0.18], "600 K": [-0.26, -0.14, -0.02, 0.16], "900 K": [-0.46, -0.28, -0.1, 0.11]}, "conductivity_mass_in_electron_masses": {"300 K": [1.5, 1.5, 1.6, 2.3], "600 K": [1.9, 1.9, 2.0, 2.7], "900 K": [2.7, 2.7, 2.8, 3.6]}, "seebeck_mass_in_electron_masses": {"300 K": [1.5, 1.5, 1.6, 1.8], "600 K": [1.6, 1.6, 1.6, 1.7], "900 K": [1.7, 1.7, 1.7, 1.7]}, "highest_power_factor_over_relaxation_time_1e10_W_per_m_K2_s": {"300 K": 5.0, "600 K": 12, "900 K": 15}, "doping_at_that_power_factor_per_cm3": {"300 K": 2e+20, "600 K": 4e+20, "900 K": 5e+20}, "seebeck_coefficient_at_that_power_factor_microvolt_per_K": {"300 K": -140, "600 K": -160, "900 K": -179}, "gap_of_these_bands_eV": 5.2}, "ground_state": {"method": "r²SCAN", "program": "dft", "energy_above_hull_meV_per_atom": 0, "magnetic_order": "none"}, "notes_on_the_results": {"notes": ["The bands are r²SCAN's, corrected by a fit to HSE06's own levels at 36 k-points. Near the edges the fit misses a point that is left out of it by about 7 meV, on average.", "The bands have a gap of 5.20 eV.", "Within 0.3 eV of their bottom, the conduction bands have minima at Γ (one valley).", "The sums count the calculated bands' states within 1.2 eV of the band edges, with BoltzTraP2's limit on the Fermi function's argument (fd._FD_XMAX) set to 60. For the second set, our script finds the mean squared velocity at each energy in bins of 0.005 meV, on up to eight randomly shifted k-meshes.", "BoltzTraP2 interpolated the bands from 189 k-points that symmetry leaves distinct, and misses further points near the edges by about 1 meV. The crystal's lattice planes lie up to 8.4 Å apart, so each k-point near a band edge was put on a line of 12 across the zone, at right angles to those planes. As a check, the sums were repeated with lines of half as many, and with a Fourier series that is smoother from one line to the next, each time with other random shifts. That changes the given tables of Seebeck coefficients and conductivities by 3% or less, with a coefficient's size taken as at least 86 μV/K and at most 500."]}, "run_times": {"this_property": ["r²SCAN+SOC single point with band energies, 5 runs (32 atoms, 24 k-points): from 12 s (bands at 6 k-points) to 51 s (bands at 34 k-points) on 16 vCPUs, summing to 2.5 min.", "Gaussian-process model of a hybrid's correction to the bands, 3 runs: 1 to 2 s each on 4 vCPUs (AMD EPYC), summing to 5 s.", "HSE06+SOC single point with band energies, 4 runs (32 atoms, 12 k-points, light settings): from 1.8 min (bands at 6 k-points) to 3.2 min (bands at 9 k-points) on 32 vCPUs (Intel Xeon), summing to 9.8 min.", "r²SCAN+SOC single point with band energies, 2 runs (32 atoms, 24 k-points): 61 s (bands at 65 k-points) and 1.8 min (bands at 66 k-points) on 16 vCPUs (Intel Xeon).", "BoltzTraP2, band interpolation and Boltzmann transport, 3 runs (32 atoms, 30 bands): from 32 s (189 irreducible k-points) to 37 s (102 irreducible k-points) on 4 vCPUs (AMD EPYC), summing to 1.7 min.", "BoltzTraP2, band interpolation and search for valleys (32 atoms, 30 bands, 64 irreducible k-points): 3 s on 4 vCPUs (AMD EPYC).", "Together these used 6.8 vCPU-hours."]}}